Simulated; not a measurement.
{"formula": "Ba2SnS4", "space_group": "Ama2", "property": "Pockels effect", "method": {"name": "r²SCAN perturbation theory for χ⁽²⁾, the Raman tensors and the Born charges, and r²SCAN+rVV10 finite displacements for the vibrations at Γ, in a clamped cell at 0 K and at low optical frequency", "program": "The DFT code, with our own scripts for combining those by Veithen, Gonze and Ghosez's formula", "known_error": "In our tests on ten bulk crystals with gaps over 1.5 eV in r²SCAN, a main entry was typically 16% from the measured one and 0.6 to 1.3 times it, but three or four times off against films of AlN and GaN, and other entries were rougher."}, "notes": ["r is in Voigt's notation, with x, y and z along a, b and c. Symmetry gives the entries that aren't listed, and all change sign in the inverted crystal.", "Each largest value is over all polarisations of the light and directions of the field. The field's sense, which isn't given, is the one that makes r positive, and its parts' signs follow that.", "A field E changes the refractive index n by −n³rE/2.", "Where a cation has a lone pair, as Pb, Bi and Sn can, r²SCAN can greatly overstate the polar distortion, as it did in PbTiO₃ and Sn₂P₂S₆.", "The values leave out spin–orbit coupling.", "The remaining notes are on the crystal's structure and ground state.", "The gap in r²SCAN+rVV10 is typically 20 to 30% too narrow, by our tests."], "caution": "The crystal's structure or ground state is in some doubt; see the notes after the results.", "values": {"largest_r_pm_per_V": 3.62, "largest_n3r_pm_per_V": 36.6, "largest_n3r_over_the_permittivity_along_the_field_pm_per_V": 3.45, "of_the_largest_r": {"light_polarised": "at θ = 49° from z and φ = 90° from x", "field": "at θ = 52° from z and φ = 90° from x", "electrons_part_pm_per_V": 2.83, "ions_part_pm_per_V": 0.79, "clamped_permittivity_along_the_field": 10.6, "vibrations_that_give_most": [{"frequency_cm-1": 174, "part_pm_per_V": 1.1, "kinetic_energy": "88% on S"}, {"frequency_cm-1": 68, "part_pm_per_V": -0.59, "kinetic_energy": "68% on Ba, 16% on S and 16% on Sn"}, {"frequency_cm-1": 151, "part_pm_per_V": 0.52, "kinetic_energy": "81% on S and 13% on Sn"}]}, "r_pm_per_V": {"r42": 2.89, "r13": -2.79, "r23": 2.68, "r51": -2.19, "r33": 1.58}, "electrons_parts_pm_per_V": {"r42": 2.23, "r13": -1.99, "r23": 2.42, "r51": -1.92, "r33": 0.88}, "ions_parts_pm_per_V": {"r42": 0.66, "r13": -0.81, "r23": 0.26, "r51": -0.27, "r33": 0.7}, "refractive_indices_for_light_polarised": {"along a": 2.174, "along b": 2.125, "along c": 2.211}}, "structure": {"cell": {"a": 10.34, "b": 10.694, "c": 7.582}, "sites": [["Ba", "4a", 0, 0, 0], ["Ba", "4b", 0.25, 0.1885, 0.4589], ["Sn", "4b", 0.25, 0.2795, 0.9715], ["S", "4b", 0.25, 0.0791, 0.8226], ["S", "4b", 0.25, 0.4335, 0.7413], ["S", "8c", 0.0591, 0.2819, 0.1529]], "relaxed_in": "r²SCAN+rVV10", "starting_structure": "a calculated one from the Open Quantum Materials Database"}, "ground_state": {"method": "r²SCAN+rVV10", "program": "dft", "energy_above_hull_meV_per_atom": 13, "magnetic_order": "none"}, "notes_on_the_results": {"notes": ["The electrons' response keeps r²SCAN's own gap, which is about 3.0 eV on its k-mesh, though a mesh can miss the band edges. The cell is clamped, as above its acoustic resonances, so the part that a piezoelectric strain adds is left out.", "The product n³r is largest for about the same light and field as r.", "The ratio of n³r to the clamped permittivity along the field is largest for about the same light and field as r.", "The remaining notes are on the crystal's structure and ground state.", "The crystal lies 13 meV per atom above another structure of this formula, one from the Materials Project in space group P2_1/c."]}, "run_times": {"this_property": ["r²SCAN DFPT Raman tensors and χ⁽²⁾ with their ground state (14 atoms, 48 k-points, further k-points of its own for the field's response): 4.2 min on 16 vCPUs (Intel Xeon).", "r²SCAN+rVV10 finite-difference Γ-point phonons with their ground state (14 atoms, 48 k-points): 2.8 min on 16 vCPUs (Intel Xeon).", "r²SCAN DFPT permittivity and Born charges with their ground state (14 atoms, 48 k-points, further k-points of its own for the field's response): 28 s on 16 vCPUs (Intel Xeon).", "Together these used 2.0 vCPU-hours."]}}